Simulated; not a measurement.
{"material": "Al₀.₈₁₂₅Ga₀.₁₈₇₅As₀.₆₂₅P₀.₃₇₅/Ge on Ge(110)", "family": "junctions between semiconductors of different families", "design": {"substrate": "Ge", "face": "110", "first": "Al0.8125Ga0.1875As0.625P0.375", "second": "Ge"}, "junction": "Al₀.₈₁₂₅Ga₀.₁₈₇₅As₀.₆₂₅P₀.₃₇₅/Ge on Ge(110)", "substrate": "Ge", "face": "110", "method": "VASP. Each layer is strained to the substrate's lattice and relaxed in r²SCAN+rVV10. Its band edges are HSE06's, plus the shift that spin–orbit coupling gives the valence edge in r²SCAN. A superlattice of the two, relaxed in r²SCAN, lines them up. An alloy's conduction edge is the centre of its lowest unfolded valley. Its valence edge comes from the centre of its cell's three top levels, split again by the standard three-band formula, with its parents' calculated splitting under this strain and the cell's own strength of spin–orbit coupling.", "check_against_measurements": {"summary": "Against 14 measured junctions between families, the barrier for holes missed by 0.38 eV on average and by up to 0.75. Ten have germanium or its tin alloy as one side, six of them from one laboratory, and all ten steps came out too large in size. Only two join a III–V to a II–VI, and both came out about 0.2 eV too small. The other two, with silicon and copper chloride, came out 0.6 eV too small, and silicon-rich layers were left out of these rules after that was seen. Ten were measured on (001), where the offset depends on the interface's make-up, and all were calculated on (110). Barriers for electrons missed by 0.34 on average, their changes were no better than predicting none, and the gaps weren't scored.", "properties": {"barrier for holes": {"bar": "missed, with values 0.38 eV off on average against a bar of 0.34, though its error in a change is 0.17 where predicting no change has 0.49", "least_change_taken_as_resolved": "0.65 eV"}}, "failed": {"barrier for electrons": "an error in a change of 0.34 eV, against a bar of 0.17 and 0.33 for predicting no change"}}, "limits": "The atoms are at rest and the interfaces abrupt. Each layer is taken as coherent and uniform, whether or not it could be grown so. This method's gaps are mostly too small, by up to about 0.3 eV in cubic III–V compounds, 0.5 in cubic II–VI ones and 0.9 in ZnO, so it can close a narrow gap that is really open. Real interfaces between families mix and dope each other, which is left out. Against the centre of the top levels in cells of 256 atoms, in r²SCAN without spin–orbit coupling, an alloy's valence edge was mostly within 0.04 eV, but up to 0.12 too low in alloys of very unlike anions, whose highest, partly localised level lay up to 0.18 above it. The small cell also mixes the valleys, so the conduction edge can lie 0.3 eV above the cell's lowest level, and is then uncertain by about 0.1.", "definition": "A barrier is the step in energy that a carrier meets in passing from the first layer into the second, as the mean of the superlattice's two interfaces. For electrons it is the second layer's conduction edge less the first's, and for holes the first layer's valence edge less the second's.", "barriers_eV": {"HSE06": {"electrons": -0.017, "holes": -1.204}, "HSE06 with spin–orbit coupling": {"electrons": -0.017, "holes": -1.256}}, "alignment_as_calculated": "of type I, with both carriers in the second layer, though its smaller barrier is near enough to zero for the method's error to change the type", "first_layer": {"material": "Al0.8125Ga0.1875As0.625P0.375", "cell": "one special quasirandom structure of 32 atoms", "unstrained_a_by_Vegards_law_A": 5.586, "mean_strain_in_plane_percent": 1.15, "strain_along_growth_axis_percent": -0.68, "mean_tensile_stress_in_plane_GPa": 2.0, "mean_bond_lengths_A": {"Al–As": 2.454, "Al–P": 2.395, "Ga–As": 2.464, "Ga–P": 2.388}, "band_gap_eV": {"HSE06": 2.033, "HSE06 with spin–orbit coupling": 1.989}, "HSE06_valleys_above_conduction_edge_eV": {"X": [0.0, 0.01, 0.02], "Δ": [0.12, 0.12, 0.14], "L": [0.61, 0.62, 0.77, 0.78], "Γ": [0.74]}, "splitting_of_top_two_valence_bands_from_its_parents_under_this_strain_eV": 0.101, "small_cells_own_highest_level_above_the_valence_edge_eV": -0.001, "structure_before_relaxing": {"cell_A": [[7.99, 0.0, 0.0], [0.0, 11.3, 0.0], [0.0, 0.0, 7.846]], "symbols": ["Al", "P", "Al", "As", "Al", "As", "Al", "As", "Al", "As", "Ga", "As", "Al", "As", "Al", "P", "Ga", "P", "Al", "As", "Al", "P", "Al", "As", "Ga", "P", "Al", "As", "Al", "As", "Al", "P"], "positions_A": [[0.0, 0.0, 0.981], [0.0, 1.412, 2.942], [1.998, 2.825, 2.942], [1.998, 4.238, 0.981], [0.0, 0.0, 4.904], [0.0, 1.412, 6.865], [1.998, 2.825, 6.865], [1.998, 4.238, 4.904], [0.0, 5.65, 0.981], [0.0, 7.062, 2.942], [1.998, 8.475, 2.942], [1.998, 9.888, 0.981], [0.0, 5.65, 4.904], [0.0, 7.062, 6.865], [1.998, 8.475, 6.865], [1.998, 9.888, 4.904], [3.995, 0.0, 0.981], [3.995, 1.412, 2.942], [5.993, 2.825, 2.942], [5.993, 4.238, 0.981], [3.995, 0.0, 4.904], [3.995, 1.412, 6.865], [5.993, 2.825, 6.865], [5.993, 4.238, 4.904], [3.995, 5.65, 0.981], [3.995, 7.062, 2.942], [5.993, 8.475, 2.942], [5.993, 9.888, 0.981], [3.995, 5.65, 4.904], [3.995, 7.062, 6.865], [5.993, 8.475, 6.865], [5.993, 9.888, 4.904]]}, "structure_after_relaxing": {"cell_A": [[7.99, 0.0, 0.0], [0.0, 11.3, 0.0], [0.0, 0.0, 7.846]], "symbols": ["Al", "P", "Al", "As", "Al", "As", "Al", "As", "Al", "As", "Ga", "As", "Al", "As", "Al", "P", "Ga", "P", "Al", "As", "Al", "P", "Al", "As", "Ga", "P", "Al", "As", "Al", "As", "Al", "P"], "positions_A": [[-0.002, 0.023, 1.032], [-0.0, 1.398, 2.961], [2.002, 2.735, 2.949], [2.01, 4.219, 0.996], [0.0, -0.054, 4.855], [0.001, 1.396, 6.85], [2.05, 2.78, 6.86], [2.014, 4.219, 4.889], [0.003, 5.645, 0.982], [-0.002, 7.096, 2.955], [2.048, 8.483, 2.983], [2.008, 9.916, 0.991], [0.002, 5.623, 4.903], [0.0, 7.096, 6.853], [2.002, 8.525, 6.818], [2.013, 9.919, 4.889], [3.995, 0.059, 0.984], [3.995, 1.395, 2.958], [5.988, 2.736, 2.949], [5.982, 4.22, 0.996], [3.994, -0.01, 4.899], [3.995, 1.391, 6.848], [5.942, 2.78, 6.859], [5.977, 4.221, 4.888], [3.995, 5.688, 1.03], [3.997, 7.092, 2.959], [5.941, 8.484, 2.987], [5.98, 9.914, 0.996], [3.994, 5.667, 4.855], [3.996, 7.093, 6.85], [5.99, 8.529, 6.82], [5.976, 9.92, 4.888]]}}, "second_layer": {"material": "Ge", "cell": "four atoms", "unstrained_a_by_Vegards_law_A": 5.65, "mean_strain_in_plane_percent": 0.0, "strain_along_growth_axis_percent": -0.0, "mean_tensile_stress_in_plane_GPa": -0.1, "mean_bond_lengths_A": {"Ge–Ge": 2.447}, "band_gap_eV": {"HSE06": 0.812, "HSE06 with spin–orbit coupling": 0.716}, "HSE06_valleys_above_conduction_edge_eV": {"L": [-0.0, -0.0, 0.0, 0.0], "Γ": [0.09], "Δ": [0.24, 0.24, 0.24], "X": [0.44, 0.44, 0.44]}, "r2SCAN_splitting_of_top_two_valence_bands_eV": 0.0, "structure_before_relaxing": {"cell_A": [[3.995, 0.0, 0.0], [0.0, 5.65, 0.0], [0.0, 0.0, 3.995]], "symbols": ["Ge", "Ge", "Ge", "Ge"], "positions_A": [[0.0, 0.0, 0.999], [0.0, 1.412, 2.996], [1.998, 2.825, 2.996], [1.998, 4.238, 0.999]]}, "structure_after_relaxing": {"cell_A": [[3.995, 0.0, 0.0], [0.0, 5.65, 0.0], [0.0, 0.0, 3.995]], "symbols": ["Ge", "Ge", "Ge", "Ge"], "positions_A": [[0.0, 0.0, 0.999], [0.0, 1.412, 2.996], [1.998, 2.825, 2.996], [1.998, 4.238, 0.999]]}}, "superlattice_before_relaxing": {"cell_A": [[7.99, 0.0, 0.0], [0.0, 11.3, 0.0], [0.0, 0.0, 31.672]], "symbols": ["Al", "P", "Al", "As", "Al", "As", "Al", "As", "Al", "As", "Ga", "As", "Al", "As", "Al", "P", "Ga", "P", "Al", "As", "Al", "P", "Al", "As", "Ga", "P", "Al", "As", "Al", "As", "Al", "P", "Al", "P", "Al", "As", "Al", "As", "Al", "As", "Al", "As", "Ga", "As", "Al", "As", "Al", "P", "Ga", "P", "Al", "As", "Al", "P", "Al", "As", "Ga", "P", "Al", "As", "Al", "As", "Al", "P", "Ge", "Ge", "Ge", "Ge", "Ge", "Ge", "Ge", "Ge", "Ge", "Ge", "Ge", "Ge", "Ge", "Ge", "Ge", "Ge", "Ge", "Ge", "Ge", "Ge", "Ge", "Ge", "Ge", "Ge", "Ge", "Ge", "Ge", "Ge", "Ge", "Ge", "Ge", "Ge", "Ge", "Ge", "Ge", "Ge", "Ge", "Ge", "Ge", "Ge", "Ge", "Ge", "Ge", "Ge", "Ge", "Ge", "Ge", "Ge", "Ge", "Ge", "Ge", "Ge", "Ge", "Ge", "Ge", "Ge", "Ge", "Ge", "Ge", "Ge", "Ge", "Ge", "Ge", "Ge"], "positions_A": [[7.988, 0.023, 1.032], [7.99, 1.398, 2.961], [2.002, 2.735, 2.949], [2.01, 4.219, 0.996], [0.0, 11.246, 4.855], [0.001, 1.396, 6.85], [2.05, 2.78, 6.86], [2.014, 4.219, 4.889], [0.003, 5.645, 0.982], [7.988, 7.096, 2.955], [2.048, 8.483, 2.983], [2.008, 9.916, 0.991], [0.002, 5.623, 4.903], [0.0, 7.096, 6.853], [2.002, 8.525, 6.818], [2.013, 9.919, 4.889], [3.995, 0.059, 0.984], [3.995, 1.395, 2.958], [5.988, 2.736, 2.949], [5.982, 4.22, 0.996], [3.994, 11.29, 4.899], [3.995, 1.391, 6.848], [5.942, 2.78, 6.859], [5.977, 4.221, 4.888], [3.995, 5.688, 1.03], [3.997, 7.092, 2.959], [5.941, 8.484, 2.987], [5.98, 9.914, 0.996], [3.994, 5.667, 4.855], [3.996, 7.093, 6.85], [5.99, 8.529, 6.82], [5.976, 9.92, 4.888], [7.988, 0.023, 8.878], [7.99, 1.398, 10.807], [2.002, 2.735, 10.795], [2.01, 4.219, 8.842], [0.0, 11.246, 12.701], [0.001, 1.396, 14.695], [2.05, 2.78, 14.706], [2.014, 4.219, 12.735], [0.003, 5.645, 8.828], [7.988, 7.096, 10.801], [2.048, 8.483, 10.829], [2.008, 9.916, 8.837], [0.002, 5.623, 12.748], [0.0, 7.096, 14.698], [2.002, 8.525, 14.664], [2.013, 9.919, 12.734], [3.995, 0.059, 8.83], [3.995, 1.395, 10.804], [5.988, 2.736, 10.795], [5.982, 4.22, 8.842], [3.994, 11.29, 12.744], [3.995, 1.391, 14.693], [5.942, 2.78, 14.705], [5.977, 4.221, 12.734], [3.995, 5.688, 8.876], [3.997, 7.092, 10.805], [5.941, 8.484, 10.833], [5.98, 9.914, 8.842], [3.994, 5.667, 12.701], [3.996, 7.093, 14.695], [5.99, 8.529, 14.666], [5.976, 9.92, 12.734], [7.99, 0.0, 16.69], [7.99, 1.412, 18.688], [1.998, 2.825, 18.688], [1.998, 4.238, 16.69], [7.99, 0.0, 20.685], [7.99, 1.412, 22.683], [1.998, 2.825, 22.683], [1.998, 4.238, 20.685], [7.99, 0.0, 24.681], [7.99, 1.412, 26.678], [1.998, 2.825, 26.678], [1.998, 4.238, 24.681], [7.99, 0.0, 28.676], [7.99, 1.412, 30.673], [1.998, 2.825, 30.673], [1.998, 4.238, 28.676], [7.99, 5.65, 16.69], [7.99, 7.062, 18.688], [1.998, 8.475, 18.688], [1.998, 9.888, 16.69], [7.99, 5.65, 20.685], [7.99, 7.062, 22.683], [1.998, 8.475, 22.683], [1.998, 9.888, 20.685], [7.99, 5.65, 24.681], [7.99, 7.062, 26.678], [1.998, 8.475, 26.678], [1.998, 9.888, 24.681], [7.99, 5.65, 28.676], [7.99, 7.062, 30.673], [1.998, 8.475, 30.673], [1.998, 9.888, 28.676], [3.995, 0.0, 16.69], [3.995, 1.412, 18.688], [5.993, 2.825, 18.688], [5.993, 4.238, 16.69], [3.995, 0.0, 20.685], [3.995, 1.412, 22.683], [5.993, 2.825, 22.683], [5.993, 4.238, 20.685], [3.995, 0.0, 24.681], [3.995, 1.412, 26.678], [5.993, 2.825, 26.678], [5.993, 4.238, 24.681], [3.995, 0.0, 28.676], [3.995, 1.412, 30.673], [5.993, 2.825, 30.673], [5.993, 4.238, 28.676], [3.995, 5.65, 16.69], [3.995, 7.062, 18.688], [5.993, 8.475, 18.688], [5.993, 9.888, 16.69], [3.995, 5.65, 20.685], [3.995, 7.062, 22.683], [5.993, 8.475, 22.683], [5.993, 9.888, 20.685], [3.995, 5.65, 24.681], [3.995, 7.062, 26.678], [5.993, 8.475, 26.678], [5.993, 9.888, 24.681], [3.995, 5.65, 28.676], [3.995, 7.062, 30.673], [5.993, 8.475, 30.673], [5.993, 9.888, 28.676]]}, "superlattice_after_relaxing": {"cell_A": [[7.99, 0.0, 0.0], [0.0, 11.3, 0.0], [0.0, 0.0, 31.672]], "symbols": ["Al", "P", "Al", "As", "Al", "As", "Al", "As", "Al", "As", "Ga", "As", "Al", "As", "Al", "P", "Ga", "P", "Al", "As", "Al", "P", "Al", "As", "Ga", "P", "Al", "As", "Al", "As", "Al", "P", "Al", "P", "Al", "As", "Al", "As", "Al", "As", "Al", "As", "Ga", "As", "Al", "As", "Al", "P", "Ga", "P", "Al", "As", "Al", "P", "Al", "As", "Ga", "P", "Al", "As", "Al", "As", "Al", "P", "Ge", "Ge", "Ge", "Ge", "Ge", "Ge", "Ge", "Ge", "Ge", "Ge", "Ge", "Ge", "Ge", "Ge", "Ge", "Ge", "Ge", "Ge", "Ge", "Ge", "Ge", "Ge", "Ge", "Ge", "Ge", "Ge", "Ge", "Ge", "Ge", "Ge", "Ge", "Ge", "Ge", "Ge", "Ge", "Ge", "Ge", "Ge", "Ge", "Ge", "Ge", "Ge", "Ge", "Ge", "Ge", "Ge", "Ge", "Ge", "Ge", "Ge", "Ge", "Ge", "Ge", "Ge", "Ge", "Ge", "Ge", "Ge", "Ge", "Ge", "Ge", "Ge", "Ge", "Ge"], "positions_A": [[7.988, -0.025, 1.032], [7.99, 1.305, 2.99], [2.004, 2.631, 2.952], [2.01, 4.172, 1.032], [0.001, 11.16, 4.877], [0.002, 1.319, 6.86], [2.05, 2.698, 6.855], [2.014, 4.136, 4.88], [0.002, 5.596, 0.999], [7.988, 7.015, 2.989], [2.05, 8.389, 3.0], [2.01, 9.854, 1.028], [0.002, 5.536, 4.92], [0.0, 7.013, 6.866], [2.002, 8.438, 6.819], [2.013, 9.837, 4.897], [3.996, 0.011, 0.998], [3.995, 1.3, 3.001], [5.986, 2.632, 2.953], [5.982, 4.173, 1.033], [3.994, 11.204, 4.927], [3.995, 1.314, 6.862], [5.941, 2.698, 6.854], [5.977, 4.138, 4.88], [3.995, 5.657, 1.016], [3.998, 7.007, 2.987], [5.941, 8.39, 3.006], [5.981, 9.85, 1.03], [3.994, 5.581, 4.869], [3.996, 7.009, 6.858], [5.99, 8.442, 6.82], [5.977, 9.839, 4.895], [7.988, -0.059, 8.88], [7.99, 1.317, 10.807], [2.002, 2.651, 10.782], [2.008, 4.138, 8.833], [0.0, 11.149, 12.687], [0.0, 1.333, 14.662], [2.052, 2.717, 14.717], [2.015, 4.127, 12.72], [0.002, 5.562, 8.837], [7.988, 7.011, 10.811], [2.05, 8.398, 10.81], [2.006, 9.837, 8.827], [0.002, 5.52, 12.747], [-0.0, 7.032, 14.673], [1.998, 8.475, 14.653], [2.013, 9.833, 12.703], [3.995, -0.023, 8.835], [3.995, 1.316, 10.804], [5.988, 2.652, 10.782], [5.983, 4.139, 8.833], [3.993, 11.199, 12.733], [3.994, 1.317, 14.676], [5.938, 2.717, 14.715], [5.975, 4.13, 12.718], [3.995, 5.601, 8.877], [3.997, 7.008, 10.802], [5.942, 8.398, 10.815], [5.982, 9.833, 8.833], [3.993, 5.571, 12.689], [3.995, 7.037, 14.659], [5.992, 8.476, 14.654], [5.975, 9.835, 12.702], [7.99, 0.024, 16.743], [7.99, 1.521, 18.682], [1.998, 2.936, 18.7], [2.006, 4.252, 16.647], [7.99, 0.091, 20.672], [7.99, 1.5, 22.675], [1.998, 2.914, 22.69], [1.997, 4.331, 20.699], [7.99, 0.091, 24.676], [7.99, 1.5, 26.674], [1.997, 2.915, 26.686], [1.998, 4.326, 24.687], [7.991, 0.106, 28.681], [7.992, 1.445, 30.724], [1.997, 2.863, 30.624], [1.996, 4.343, 28.676], [7.99, 5.664, 16.722], [7.99, 7.158, 18.669], [2.0, 8.576, 18.68], [2.0, 9.925, 16.642], [7.99, 5.745, 20.674], [7.99, 7.155, 22.673], [1.998, 8.568, 22.687], [1.996, 9.974, 20.684], [7.99, 5.74, 24.669], [7.99, 7.154, 26.663], [1.997, 8.567, 26.687], [1.998, 9.979, 24.687], [7.991, 5.76, 28.664], [7.991, 7.085, 30.714], [1.995, 8.505, 30.643], [1.996, 9.986, 28.688], [3.995, 0.048, 16.698], [3.995, 1.523, 18.665], [5.992, 2.936, 18.7], [5.984, 4.251, 16.646], [3.995, 0.088, 20.659], [3.995, 1.499, 22.665], [5.992, 2.914, 22.69], [5.993, 4.331, 20.699], [3.995, 0.092, 24.67], [3.995, 1.501, 26.672], [5.993, 2.915, 26.687], [5.992, 4.326, 24.687], [3.996, 0.095, 28.674], [3.995, 1.455, 30.702], [5.995, 2.862, 30.625], [5.995, 4.342, 28.677], [3.995, 5.68, 16.726], [3.995, 7.161, 18.677], [5.99, 8.576, 18.681], [5.989, 9.924, 16.643], [3.995, 5.742, 20.677], [3.995, 7.154, 22.677], [5.992, 8.568, 22.687], [5.994, 9.974, 20.685], [3.995, 5.741, 24.677], [3.995, 7.155, 26.675], [5.994, 8.567, 26.687], [5.992, 9.979, 24.687], [3.996, 5.751, 28.675], [3.996, 7.095, 30.716], [5.996, 8.506, 30.641], [5.995, 9.986, 28.688]]}, "run_times": ["r²SCAN+rVV10 relaxation of a strained layer in VASP, 2 runs (4 to 32 atoms): 65 to 1,078 s each on 16 vCPUs (AMD EPYC, Intel Xeon).", "r²SCAN and HSE06 levels of a strained layer in VASP, 2 runs (4 to 32 atoms): 246 to 691 s each on 16 vCPUs (AMD EPYC, Intel Xeon).", "r²SCAN levels of a strained layer, without and with spin–orbit coupling, in VASP, 2 runs (4 to 32 atoms): 62 to 257 s each on 16 vCPUs (AMD EPYC, Intel Xeon).", "r²SCAN relaxation of the superlattice in VASP (128 atoms): 1,301 s on 60 vCPUs (AMD EPYC)."]}